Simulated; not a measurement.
{"molecule": "W(C6H6)(CO)3", "what": "How (benzene)tricarbonyltungsten ionises, takes up an electron and breaks into ions, in the gas", "formula": "C9H6O3W", "ligands": {"C6H6": "benzene", "CO": "carbonyl"}, "about": "Each species is calculated as one molecule in vacuum, in its lowest form found. Molecules are chosen to fill series, and some have never been made.", "series": ["The ions of M(C6H6)(CO)3, in the gas", "The ions of W(CO)3L (L neutral), in the gas", "The ions of W(C6H6)(CO)ₙ, in the gas", "Ions by the loss of C6H6 from M(C6H6)(CO)3, in the gas", "Ions by the loss of L from W(CO)3L (L neutral), in the gas", "Ions by the loss of C6H6 from W(C6H6)(CO)ₙ, in the gas", "Ions by the loss of CO from M(C6H6)(CO)3, in the gas", "Ions by the loss of CO from W(CO)3L (L neutral), in the gas"], "method": {"program": "PySCF 2.15.1, with density fitting. Our own code converges most of its orbitals, by direct minimisation, moves the atoms, and does some of its sums in a faster order.", "structures": "Relaxed in ωB97X-D3(BJ) and def2-TZVP (def2-SVP on C and H past 12 atoms), with core potentials beyond Kr, and with diffuse s and p functions for an anion. Differences of its forces gave the harmonic vibrations. Hirshfeld's charges and spins rest on spherical, spin-restricted Hartree–Fock atoms in their ground configurations, with fractional fillings.", "search": "A neutral's shapes, conformers and spins were searched with the learned potential OrbMol-v2, and then with DFT. Each ion was relaxed in its likely spins, first in def2-SVP, from the neutral's structure, from forms that the potential proposed and, with up to 8 atoms, from stretched and bent ones. It's the lowest form that any start reached, even if its bonds changed. Other isomers weren't searched for, and may lie lower.", "energies": "Differences of single points on those structures, with all electrons and scalar relativity (X2C), in x2c-TZVPPall with diffuse s, p and d functions (on H, x2c-TZVPall with a diffuse s). Each electronic state is the lowest found in ωB97X-D3(BJ), and the other methods start from it. Open shells are unrestricted, and so is a singlet where that was found to lower it. The main method is ωB97M-V, whose VV10 term is added after convergence, and B2GP-PLYP is a double hybrid. Each species has the spin that is lowest in ωB97M-V, unless all three other functionals put another lower. PBE0, and r²SCAN more so, tend to spread a hole or an extra electron too widely, which makes such ions too stable. An anion counts only if it holds its electron, in ωB97M-V and at its own structure, since the energy of one that doesn't depends on the basis.", "shared_terms": "Every method's value includes the same spin–orbit shift, from two-component X2C with Boettger's screening, in a split-valence basis, with 30% exact and 70% non-collinear Slater exchange, whose spin part is scaled where a transition metal's spin would otherwise change. In tests that scaling itself lowered a state by up to 0.14 eV (2% of an ionisation energy), and which states had it isn't recorded. The shift can also miss much of a degenerate level's lowering, which matters most in small radicals of heavy metals. Adiabatic values and thresholds are for 0 K, with the same unscaled zero-point energies. Vertical ones have none. An affinity is positive where the anion lies below the neutral.", "neutrals_whose_search_was_refined_in_PBE0-D3(BJ)_in_dft": ["W(C6H6)(CO)3", "W(CO)3", "C6H6", "W(C6H6)(CO)2", "CO"]}, "checks_against_measurements": ["On 24 measured vertical ionisation energies of transition metals' compounds (d⁰ and d¹⁰ halides and oxides, metallocenes and two carbonyls), ωB97M-V is off by a mean of 0.22 eV (2.3%), which passes the limit of 5% that was set beforehand, as do its trends. It had no case like this one, so this counts as unchecked.", "On 23 measured adiabatic ionisation energies of transition metals' compounds (small oxides, carbonyls, Cp compounds and three monofluorides), ωB97M-V is off by a mean of 0.22 eV (2.9%), which passes the limit of 5% that was set beforehand, as do its trends. It had no case like this one, so this counts as unchecked.", "On 36 measured adiabatic electron affinities of transition metals' compounds (mostly oxides and carbonyls, with only two halides), ωB97M-V is off by a mean of 0.20 eV (9.8%), which passes the limit of 12% that was set beforehand, as do its trends. It had no case like this one, so this counts as unchecked.", "On 14 measured vertical detachment energies (two thirds of them of metal halides' closed-shell anions), ωB97M-V is off by a mean of 0.13 eV (2.7%), but that is too few to judge. It gave no value for 1 more. Its mean signed error is -2.0%, and its largest is 0.22 eV. Its differences between related molecules are 17% off, and 5 of the 5 that are clearly not zero have the right sign. The other methods' mean errors are PBE0-D3(BJ) 11.1% on 14, r²SCAN-D4 15.0% on 14, B2GP-PLYP-D3(BJ) 5.4% on 14, CCSD(T) 1.2% on 14.", "On 16 measured thresholds of dissociative ionisation (of halomethanes, three hydrides and three carbonyls), ωB97M-V is off by a mean of 0.25 eV (2.1%), which passes the limit of 3% that was set beforehand, as do its trends. It had no case like this one, so this counts as unchecked.", "Vertical affinities and the other thresholds have no check of their own."], "check_of_the_search": "120 of these molecules, of up to 25 atoms, were drawn at random and calculated again from other starts, with twice the search. Of 63 main-group ones, 59 kept their ionisation energies and adiabatic affinity within 0.05 eV (about 0.5% of an ionisation energy), and in 1 a value changed by over 0.2 eV or only one search found the ion. Of 57 with a transition metal, 54 kept their ionisation energies and adiabatic affinity within 0.05 eV (about 0.5% of an ionisation energy), and in none a value changed by over 0.2 eV or only one search found the ion.", "check_in_a_second_code": "Psi4 1.11 repeated ωB97M-V's single points for 56 small molecules drawn at random, from its own first guess and with no search for the electronic state. Of 99 adiabatic ionisation energies and affinities, 88 agree within 0.02 eV (about 0.2% of an ionisation energy, or 1% of an affinity), and 9 differ by over 0.1 eV. In 8 of those Psi4's total energies are the higher, as they would be if it stopped in a higher state. The median difference is 0.3 meV. ", "doubts": ["Some of these results are doubtful; see the notes after them."], "ionisation": {"vertical_ionisation_energy": {"eV": {"ωB97M-V": 7.19, "PBE0-D3(BJ)": 7.43, "r²SCAN-D4": 7.51, "B2GP-PLYP-D3(BJ)": 7.55}, "agreement": "They agree on its sign, and span 0.36 eV (5% of ωB97M-V's).", "of_which_eV": {"spin–orbit": -0.1}}, "adiabatic_ionisation_energy": {"eV": {"ωB97M-V": 7.03, "PBE0-D3(BJ)": 7.31, "r²SCAN-D4": 7.41, "B2GP-PLYP-D3(BJ)": 7.43}, "agreement": "They agree on its sign, and span 0.40 eV (6% of ωB97M-V's).", "of_which_eV": {"zero-point": 0.0, "spin–orbit": -0.01}}, "the_ion's_relaxation_from_the_neutral's_structure_in_ωB97M-V_eV": -0.24, "the_orbital_that_is_emptied_in_ωB97M-V": {"percent_on": {"W 5d": 63, "O 2p": 18, "C 2p": 14}, "rms_radius_Å": 1.9, "without_that_electron_it_is_a": "doublet"}}, "attachment": {"adiabatic_electron_affinity": {"eV": {"ωB97M-V": 0.28, "PBE0-D3(BJ)": 0.47, "r²SCAN-D4": 0.62, "B2GP-PLYP-D3(BJ)": 0.37}, "agreement": "They agree on its sign, and span 0.34 eV (121% of ωB97M-V's).", "of_which_eV": {"zero-point": 0.13, "spin–orbit": 0.02}}, "anion's_vertical_detachment_energy": {"eV": {"ωB97M-V": 0.95, "PBE0-D3(BJ)": 1.08, "r²SCAN-D4": 1.1, "B2GP-PLYP-D3(BJ)": 0.94}, "agreement": "They agree on its sign, and span 0.16 eV (17% of ωB97M-V's).", "of_which_eV": {"spin–orbit": 0.0}}, "the_extra_electron's_orbital_in_the_relaxed_anion_in_ωB97M-V": {"percent_on": {"C 2p": 81, "W 5d": 8, "beyond the free atoms' filled and partly filled shells": 5}, "rms_radius_Å": 2.2, "without_that_electron_it_is_a": "singlet"}, "notes": ["At the neutral's structure, W(C6H6)(CO)3⁻ isn't bound in these calculations, so no vertical affinity is given.", "With its dipole of 5.8 D in ωB97M-V, the neutral may hold an electron very weakly at its own structure, farther out than these bases reach."]}, "breaking": {"a_threshold_is": "The least energy that an electron has to bring, for two parts at rest in their lowest forms. An ion can appear later than that, since no barrier or rate of breaking is calculated, and attachment happens only at the molecule's resonances, which aren't calculated either. A negative threshold means that the step gives out energy. To break a bond into neutrals or an ion pair, an electron usually has to excite the molecule first, which can take several eV more than the energy given. Only the breaks that are listed were calculated, and another, such as one within a ligand or the loss of H2 or HX, may need less.", "breaks": [{"parts": [{"species": "W(CO)3", "name": "tricarbonyltungsten", "spins": {"W(CO)3": "singlet", "W(CO)3⁺": "doublet", "W(CO)3⁻": "doublet"}, "in_ωB97M-V_eV": {"adiabatic ionisation energy": 7.76, "adiabatic electron affinity": 1.68}}, {"species": "C6H6", "name": "benzene", "spins": {"C6H6": "singlet", "C6H6⁺": "doublet"}, "in_ωB97M-V_eV": {"adiabatic ionisation energy": 9.08}, "notes": ["No form of C6H6⁻ was found that holds its electron and lies less than 1 eV above C6H6, in ωB97X-D3(BJ) and without zero-point energy."]}], "thresholds": [{"bond dissociation energy at 0 K": "W(C6H6)(CO)3 → W(CO)3 + C6H6", "eV": {"ωB97M-V": 3.43, "PBE0-D3(BJ)": 3.3, "r²SCAN-D4": 3.24, "B2GP-PLYP-D3(BJ)": 3.55}, "agreement": "They agree on its sign, and span 0.31 eV (9% of ωB97M-V's).", "of_which_eV": {"zero-point": -0.06, "spin–orbit": -0.03}}, {"dissociative ionisation": "e⁻ + W(C6H6)(CO)3 → W(CO)3⁺ + C6H6 + 2 e⁻", "eV": {"ωB97M-V": 11.19, "PBE0-D3(BJ)": 11.41, "r²SCAN-D4": 11.43, "B2GP-PLYP-D3(BJ)": 11.77}, "agreement": "They agree on its sign, and span 0.58 eV (5% of ωB97M-V's).", "of_which_eV": {"zero-point": -0.07, "spin–orbit": -0.06}, "dissociation_energy_of_W(C6H6)(CO)3⁺_into_these_in_ωB97M-V_eV": 4.16}, {"dissociative ionisation": "e⁻ + W(C6H6)(CO)3 → W(CO)3 + C6H6⁺ + 2 e⁻", "eV": {"ωB97M-V": 12.51, "PBE0-D3(BJ)": 12.36, "r²SCAN-D4": 12.25, "B2GP-PLYP-D3(BJ)": 12.69}, "agreement": "They agree on its sign, and span 0.44 eV (4% of ωB97M-V's).", "of_which_eV": {"zero-point": -0.12, "spin–orbit": -0.03}, "dissociation_energy_of_W(C6H6)(CO)3⁺_into_these_in_ωB97M-V_eV": 5.48}, {"dissociative attachment": "e⁻ + W(C6H6)(CO)3 → W(CO)3⁻ + C6H6", "eV": {"ωB97M-V": 1.75, "PBE0-D3(BJ)": 1.47, "r²SCAN-D4": 1.33, "B2GP-PLYP-D3(BJ)": 1.7}, "agreement": "They agree on its sign, and span 0.42 eV (24% of ωB97M-V's).", "of_which_eV": {"zero-point": -0.07, "spin–orbit": -0.08}, "dissociation_energy_of_W(C6H6)(CO)3⁻_into_these_in_ωB97M-V_eV": 2.03}, {"ion pair": "e⁻ + W(C6H6)(CO)3 → W(CO)3⁻ + C6H6⁺ + e⁻", "eV": {"ωB97M-V": 10.83, "PBE0-D3(BJ)": 10.53, "r²SCAN-D4": 10.35, "B2GP-PLYP-D3(BJ)": 10.84}, "agreement": "They agree on its sign, and span 0.49 eV (5% of ωB97M-V's).", "of_which_eV": {"zero-point": -0.14, "spin–orbit": -0.08}}]}, {"parts": [{"species": "W(C6H6)(CO)2", "name": "(benzene)dicarbonyltungsten", "spins": {"W(C6H6)(CO)2": "singlet", "W(C6H6)(CO)2⁺": "doublet", "W(C6H6)(CO)2⁻": "doublet"}, "in_ωB97M-V_eV": {"adiabatic ionisation energy": 6.61, "adiabatic electron affinity": 1.35}}, {"species": "CO", "name": "carbon monoxide", "spins": {"CO": "singlet", "CO⁺": "doublet"}, "in_ωB97M-V_eV": {"adiabatic ionisation energy": 14.21}, "notes": ["No form of CO⁻ was found that holds its electron and lies less than 1 eV above CO, in ωB97X-D3(BJ) and without zero-point energy."]}], "thresholds": [{"bond dissociation energy at 0 K": "W(C6H6)(CO)3 → W(C6H6)(CO)2 + CO", "eV": {"ωB97M-V": 2.47, "PBE0-D3(BJ)": 2.78, "r²SCAN-D4": 2.89, "B2GP-PLYP-D3(BJ)": 2.72}, "agreement": "They agree on its sign, and span 0.42 eV (17% of ωB97M-V's).", "of_which_eV": {"zero-point": -0.11, "spin–orbit": -0.01}}, {"dissociative ionisation": "e⁻ + W(C6H6)(CO)3 → W(C6H6)(CO)2⁺ + CO + 2 e⁻", "eV": {"ωB97M-V": 9.08, "PBE0-D3(BJ)": 9.64, "r²SCAN-D4": 9.83, "B2GP-PLYP-D3(BJ)": 9.72}, "agreement": "They agree on its sign, and span 0.75 eV (8% of ωB97M-V's).", "of_which_eV": {"zero-point": -0.11, "spin–orbit": 0.01}, "dissociation_energy_of_W(C6H6)(CO)3⁺_into_these_in_ωB97M-V_eV": 2.05}, {"dissociative ionisation": "e⁻ + W(C6H6)(CO)3 → W(C6H6)(CO)2 + CO⁺ + 2 e⁻", "eV": {"ωB97M-V": 16.69, "PBE0-D3(BJ)": 16.76, "r²SCAN-D4": 16.72, "B2GP-PLYP-D3(BJ)": 16.75}, "agreement": "They agree on its sign, and span 0.07 eV (0% of ωB97M-V's).", "of_which_eV": {"zero-point": -0.11, "spin–orbit": -0.01}, "dissociation_energy_of_W(C6H6)(CO)3⁺_into_these_in_ωB97M-V_eV": 9.66}, {"dissociative attachment": "e⁻ + W(C6H6)(CO)3 → W(C6H6)(CO)2⁻ + CO", "eV": {"ωB97M-V": 1.12, "PBE0-D3(BJ)": 1.31, "r²SCAN-D4": 1.31, "B2GP-PLYP-D3(BJ)": 1.3}, "agreement": "They agree on its sign, and span 0.19 eV (17% of ωB97M-V's).", "of_which_eV": {"zero-point": -0.19, "spin–orbit": 0.0}, "dissociation_energy_of_W(C6H6)(CO)3⁻_into_these_in_ωB97M-V_eV": 1.41}, {"ion pair": "e⁻ + W(C6H6)(CO)3 → W(C6H6)(CO)2⁻ + CO⁺ + e⁻", "eV": {"ωB97M-V": 15.34, "PBE0-D3(BJ)": 15.29, "r²SCAN-D4": 15.15, "B2GP-PLYP-D3(BJ)": 15.33}, "agreement": "They agree on its sign, and span 0.19 eV (1% of ωB97M-V's).", "of_which_eV": {"zero-point": -0.18, "spin–orbit": 0.0}}]}], "notes": ["In ωB97M-V the lowest dissociative ionisation here is e⁻ + W(C6H6)(CO)3 → W(C6H6)(CO)2⁺ + CO + 2 e⁻, at 9.08 eV. It's the lowest in the other methods too.", "In ωB97M-V the lowest dissociative attachment here is e⁻ + W(C6H6)(CO)3 → W(C6H6)(CO)2⁻ + CO, at 1.12 eV. It's the lowest in the other methods too."]}, "structures": [{"species": "W(C6H6)(CO)3", "spin": "singlet", "in_ωB97X-D3(BJ)": {"parts": [{"part": "W", "count": 1, "Hirshfeld_charge_e": 0.07}, {"part": "C6H6", "count": 1, "distances_Å": {"W–C": [2.324, 2.324, 2.324, 2.324, 2.324, 2.325]}, "Hirshfeld_charge_e": 0.22}, {"part": "CO", "count": 3, "distances_Å": {"W–C": 1.996}, "Hirshfeld_charge_e": -0.1}], "angles_degrees": {"C–W–C": [88, 89], "C–W–C6H6": [126]}, "zero_point_energy_eV": 3.501, "atoms_Å": "W 0.000 0.000 0.000; C -1.021 1.730 -1.168; C -1.339 0.522 -1.826; C -1.972 -0.541 -1.104; C -2.277 -0.381 0.265; C -1.955 0.845 0.932; C -1.330 1.892 0.221; H -0.524 2.534 -1.713; H -1.087 0.391 -2.879; H -2.202 -1.481 -1.609; H -2.742 -1.197 0.819; H -2.175 0.961 1.994; H -1.067 2.819 0.733; C 1.056 -1.328 -1.051; O 1.627 -2.096 -1.692; C 1.677 1.050 0.263; O 2.617 1.701 0.404; C 0.448 -1.029 1.651; O 0.656 -1.619 2.618"}}, {"species": "W(C6H6)(CO)3⁺", "spin": "doublet", "⟨S²⟩_in_ωB97M-V": 0.76, "spins_relaxed": ["doublet", "quartet"], "starts_relaxed": {"by the learned potential": 32, "by DFT": 4}, "in_ωB97X-D3(BJ)": {"parts": [{"part": "W", "count": 1, "Hirshfeld_charge_e": 0.21, "Hirshfeld_spin": 0.59}, {"part": "C6H6", "count": 1, "distances_Å": {"W–C": [2.331, 2.334, 2.348, 2.351, 2.398, 2.399]}, "Hirshfeld_charge_e": 0.59, "Hirshfeld_spin": 0.13}, {"part": "CO", "count": 2, "distances_Å": {"W–C": 2.034}, "Hirshfeld_charge_e": 0.06, "Hirshfeld_spin": 0.11}, {"part": "CO", "count": 1, "distances_Å": {"W–C": 2.034}, "Hirshfeld_charge_e": 0.07, "Hirshfeld_spin": 0.05}], "angles_degrees": {"C–W–C": [83, 84, 95], "C–W–C6H6": [121, 129]}, "zero_point_energy_eV": 3.503, "atoms_Å": "W 0.000 0.000 0.000; C -0.934 1.820 -1.160; C -1.367 0.677 -1.852; C -1.996 -0.379 -1.142; C -2.311 -0.220 0.240; C -1.988 0.990 0.905; C -1.244 1.978 0.235; H -0.390 2.605 -1.688; H -1.147 0.565 -2.916; H -2.275 -1.298 -1.664; H -2.828 -1.017 0.778; H -2.244 1.120 1.959; H -0.937 2.883 0.762; C 1.207 -1.173 -1.143; O 1.860 -1.819 -1.813; C 1.691 1.105 0.237; O 2.616 1.754 0.359; C 0.564 -0.824 1.773; O 0.849 -1.272 2.779"}}, {"species": "W(C6H6)(CO)3⁻", "spin": "doublet", "⟨S²⟩_in_ωB97M-V": 0.76, "spins_relaxed": ["doublet", "quartet"], "starts_relaxed": {"by the learned potential": 28, "by DFT": 4}, "in_ωB97X-D3(BJ)": {"parts": [{"part": "W", "count": 1, "Hirshfeld_charge_e": 0.1, "Hirshfeld_spin": 0.05}, {"part": "C6H6", "count": 1, "distances_Å": {"W–C": [2.343, 2.365, 2.366, 2.465, 2.466, 2.698]}, "Hirshfeld_charge_e": -0.36, "Hirshfeld_spin": 0.86}, {"part": "CO", "count": 1, "distances_Å": {"W–C": 1.966}, "Hirshfeld_charge_e": -0.22, "Hirshfeld_spin": 0.03}, {"part": "CO", "count": 2, "distances_Å": {"W–C": 1.948}, "Hirshfeld_charge_e": -0.26, "Hirshfeld_spin": 0.03}], "angles_degrees": {"C–W–C": [84, 89], "C–W–C6H6": [119, 131]}, "zero_point_energy_eV": 3.372, "atoms_Å": "W 0.000 0.000 0.000; C -1.399 1.486 -1.382; C -1.920 0.224 -1.883; C -2.165 -0.793 -0.874; C -2.270 -0.460 0.482; C -1.957 0.869 0.950; C -1.500 1.828 -0.028; H -0.998 2.223 -2.083; H -1.686 -0.082 -2.905; H -2.360 -1.824 -1.180; H -2.526 -1.234 1.210; H -2.059 1.138 2.001; H -1.161 2.811 0.308; C 1.172 -0.698 -1.416; O 1.841 -1.107 -2.282; C 1.491 1.054 0.676; O 2.377 1.677 1.128; C 0.677 -1.376 1.201; O 1.085 -2.175 1.957"}}], "notes_on_the_results": {"doubts": ["ωB97M-V lies 0.55 eV outside the other functionals' range for e⁻ + W(C6H6)(CO)3 → W(C6H6)(CO)2⁺ + CO + 2 e⁻, so the main value is unsure. In smaller compounds of transition metals where it did so, CCSD(T) usually lay towards the others."]}, "run_times": ["ωB97X-D3(BJ) relaxations of a neutral species, with its vibrations, and its single points in four functionals and with spin–orbit coupling, and its ions at that structure, its Hartree–Fock orbitals and its dipole in small fields, in PySCF, 2 runs (17 to 19 atoms): 1,354 to 2,031 s each on 16 vCPUs (AMD EPYC).", "search over the ions' shapes, conformers and spins, with the learned potential OrbMol-v2, 4 runs (7 to 19 atoms): 37 to 165 s each on 4 vCPUs (AMD EPYC).", "ωB97X-D3(BJ) relaxations of a cation, with its vibrations, and its single points in four functionals and with spin–orbit coupling, in PySCF, 2 runs (17 to 19 atoms): 2,057 to 2,216 s each on 16 vCPUs (Intel Xeon).", "ωB97X-D3(BJ) relaxations of an anion, with its vibrations, and its single points in four functionals and with spin–orbit coupling, in PySCF, 2 runs (17 to 19 atoms): 2,438 to 3,781 s each on 16 vCPUs (AMD EPYC).", "ωB97X-D3(BJ) relaxations of a neutral species, with its vibrations, and its single points in four functionals and with spin–orbit coupling, and its ions at that structure, its Hartree–Fock orbitals and its dipole in small fields, in PySCF (7 atoms): 1,109 s on 8 vCPUs (AMD EPYC).", "ωB97X-D3(BJ) relaxations of a cation, with its vibrations, and its single points in four functionals and with spin–orbit coupling, in PySCF (7 atoms): 1,256 s on 8 vCPUs (AMD EPYC).", "ωB97X-D3(BJ) relaxations of an anion, with its vibrations, and its single points in four functionals and with spin–orbit coupling, in PySCF (7 atoms): 1,419 s on 8 vCPUs (AMD EPYC).", "ωB97X-D3(BJ) relaxations of a neutral species, with its vibrations, and its single points in four functionals and with spin–orbit coupling, and its ions at that structure, its Hartree–Fock orbitals and its dipole in small fields, in PySCF, 2 runs (2 to 12 atoms): 21 to 692 s each on 4 vCPUs (AMD EPYC).", "ωB97X-D3(BJ) relaxations of a cation, with its vibrations, and its single points in four functionals and with spin–orbit coupling, in PySCF, 2 runs (2 to 12 atoms): 26 to 923 s each on 4 vCPUs (AMD EPYC).", "ωB97X-D3(BJ) relaxations of an anion, in PySCF, 2 runs (2 to 12 atoms): 14 to 112 s each on 4 vCPUs (AMD EPYC)."]}